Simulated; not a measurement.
{"formula": "YCu5Al7", "space_group": "Imm2", "property": "Bader charges", "method": {"name": "r²SCAN, with Bader's analysis of the density", "program": "our DFT code", "known_error": "In our tests on over 100 crystals, our DFT code's and VASP's mean charges of an element differed by 0.01 e in the median, and by about 0.3 e at most, in perchlorates, where our DFT code's match a calculation with all the electrons."}, "notes": ["Sites are numbered by element in the order of the structure's list, and are given only where an element's atoms differ by 0.05 e or more.", "A Bader charge is not an oxidation state: in a salt it's usually smaller, and in an alloy it also counts how the atoms share the space.", "Our own script averages the atoms' charges, and gives any maximum of the density on a bond between two like atoms of a non-metal or metalloid to those atoms.", "Electrons between the atoms, as in an electride, count as an atom's unless the density has a maximum there."], "structure": {"cell": {"a": 5.074, "b": 8.678, "c": 8.626}, "sites": [["Y", "2a", 0, 0, 0], ["Cu", "2b", 0, 0.5, 0.2732], ["Cu", "8e", 0.2486, 0.2526, 0.7475], ["Al", "2a", 0, 0, 0.3501], ["Al", "2a", 0, 0, 0.655], ["Al", "2b", 0, 0.5, 0.7265], ["Al", "4d", 0, 0.2899, 0.4924], ["Al", "4d", 0, 0.3481, 0.0074]], "relaxed_in": "r²SCAN", "starting_structure": "a calculated one from the Materials Project"}, "values": {"mean_charges_e": {"Y": 1.51, "Cu": -1.29, "Al": 0.71}, "charges_of_unlike_sites_e": {"Cu1": -0.81, "Cu2": -1.41, "Al1": 0.29, "Al2": 0.84, "Al3": 0.81, "Al4": 0.86, "Al5": 0.65}, "mean_basin_volumes_Å3": {"Y": 15.4, "Cu": 17.6, "Al": 12.3}}, "ground_state": {"method": "r²SCAN", "program": "our DFT code", "energy_above_hull_meV_per_atom": 0, "magnetic_order": "none"}, "run_times": {"this_property": ["Our DFT code, r²SCAN single point with Bader charges (13 atoms, 500 k-points): 26 s on 16 vCPUs (AMD EPYC)."]}}